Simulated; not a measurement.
{"formula": "C8H16CdCl4N6", "space_group": "P-1", "property": "spin–orbit splittings at the band edges", "method": {"name": "r²SCAN with spin–orbit coupling", "program": "dft", "known_error": "In our tests on 11 semiconductors with no atom heavier than tellurium, r²SCAN's split-off energies were typically 5% under the measured ones (in Carrier and Wei, arXiv:cond-mat/0403409), while its gaps are usually too narrow, and its spin splittings have had only one test against measurement (Sakano et al., arXiv:1205.3005)."}, "notes": ["The bands, and so the gap, were made self-consistent with spin–orbit coupling, with no atom moved.", "The crystal has an inversion, which with time reversal keeps every level twofold, so no band's spins are split.", "Coordinates of k are in the reciprocal axes of the conventional cell.", "The remaining notes are on the crystal's structure and ground state.", "In a crystal of molecules, the gap in r²SCAN+rVV10 was typically 35 to 45% narrower than by G₀W₀ in our tests."], "structure": {"cell": {"a": 7.86, "b": 9.47, "c": 9.697, "alpha": 98.08, "beta": 97.48, "gamma": 96.61}, "sites": [["Cd", "2i", 0.0837, 0.1644, 0.136], ["C", "2i", 0.1642, 0.4666, 0.6433], ["C", "2i", 0.1736, 0.3097, 0.6234], ["C", "2i", 0.3204, 0.1094, 0.6819], ["C", "2i", 0.3423, 0.716, 0.3243], ["C", "2i", 0.403, 0.3429, 0.8347], ["C", "2i", 0.4502, 0.7306, 0.1003], ["C", "2i", 0.4843, 0.3089, 0.5978], ["C", "2i", 0.4967, 0.0599, 0.7148], ["N", "2i", 0.0959, 0.5386, 0.747], ["N", "2i", 0.0949, 0.6739, 0.7248], ["N", "2i", 0.1624, 0.6848, 0.611], ["N", "2i", 0.2068, 0.5576, 0.5575], ["N", "2i", 0.3451, 0.2702, 0.6843], ["N", "2i", 0.3771, 0.8114, 0.2176], ["H", "2i", 0.0504, 0.5025, 0.8331], ["H", "2i", 0.0757, 0.254, 0.6742], ["H", "2i", 0.1532, 0.2655, 0.5115], ["H", "2i", 0.2377, 0.0889, 0.7605], ["H", "2i", 0.2528, 0.0598, 0.578], ["H", "2i", 0.2699, 0.615, 0.2678], ["H", "2i", 0.2619, 0.8437, 0.1771], ["H", "2i", 0.2648, 0.7694, 0.3954], ["H", "2i", 0.2921, 0.3318, 0.8912], ["H", "2i", 0.3454, 0.6524, 0.0395], ["H", "2i", 0.4461, 0.4558, 0.8302], ["H", "2i", 0.4472, 0.2437, 0.4938], ["H", "2i", 0.4525, 0.9865, 0.378], ["H", "2i", 0.4947, 0.8074, 0.0348], ["H", "2i", 0.4935, 0.9824, 0.7879], ["H", "2i", 0.4868, 0.4221, 0.5877], ["Cl", "2i", 0.0053, 0.6805, 0.0577], ["Cl", "2i", 0.1104, 0.0178, 0.3358], ["Cl", "2i", 0.2292, 0.9843, 0.9745], ["Cl", "2i", 0.3649, 0.3352, 0.2245]], "relaxed_in": "r²SCAN+rVV10", "starting_structure": "a measured one from the Crystallography Open Database"}, "values": {"r²SCAN_gap_without_the_coupling_eV": 3.82, "r²SCAN_gap_with_the_coupling_eV": 3.82, "valence_top_at": "near k = (0.29, 0.3, −0.57)", "conduction_bottom_at": "zone-boundary point k = (0.5, 0, 0)", "valence_spin_splitting_meV": 0, "valence_spin_splitting_coefficient_α_eV_Å": 0, "conduction_spin_splitting_meV": 0, "conduction_spin_splitting_coefficient_α_eV_Å": 0}, "ground_state": {"method": "r²SCAN+rVV10", "program": "dft", "energy_above_hull_meV_per_atom": 243, "magnetic_order": "none"}, "notes_on_the_results": {"notes": ["Without the coupling, neither edge is a threefold level that lies clear of the other bands, so no split-off energy is given."]}, "run_times": {"this_property": ["r²SCAN single point, 2 runs (70 atoms): 9 s (18 k-points) and 37 s (60 k-points) on 16 vCPUs (Intel Xeon).", "r²SCAN single point with band energies, 2 runs (70 atoms, 18 k-points): 31 s (bands at 54 k-points) and 73 s (bands at 96 k-points) on 16 vCPUs (Intel Xeon).", "r²SCAN+SOC single point with band energies (70 atoms, 18 k-points, with a search for the band edges over many further k-points): 43 s on 16 vCPUs (Intel Xeon).", "Together these used 51 vCPU-minutes."]}}